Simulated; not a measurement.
{"formula": "Cs2HgTiS4", "space_group": "Fddd", "property": "spin–orbit splittings at the band edges", "method": {"name": "r²SCAN with spin–orbit coupling", "program": "dft", "known_error": "In our tests on 11 semiconductors with no atom heavier than tellurium, r²SCAN's split-off energies were typically 5% under the measured ones (in Carrier and Wei, arXiv:cond-mat/0403409), while its gaps are usually too narrow, and its spin splittings have had only one test against measurement (Sakano et al., arXiv:1205.3005)."}, "notes": ["The bands, and so the gap, were made self-consistent with spin–orbit coupling, with no atom moved.", "The crystal has an inversion, which with time reversal keeps every level twofold, so no band's spins are split.", "Coordinates of k are in the reciprocal axes of the conventional cell.", "The remaining notes are on the crystal's structure and ground state.", "The gap in r²SCAN+rVV10 is typically 20 to 30% too narrow, by our tests."], "values": {"r²SCAN_gap_without_the_coupling_eV": 2.79, "r²SCAN_gap_with_the_coupling_eV": 2.79, "valence_top_at": "near k = (0.5, 0, 0.17)", "conduction_bottom_at": "Γ", "valence_spin_splitting_meV": 0, "valence_spin_splitting_coefficient_α_eV_Å": 0, "conduction_spin_splitting_meV": 0, "conduction_spin_splitting_coefficient_α_eV_Å": 0}, "structure": {"origin_choice": 2, "cell": {"a": 5.983, "b": 13.969, "c": 24.365}, "sites": [["Cs", "16g", 0.125, 0.125, 0.4455], ["Hg", "8a", 0.125, 0.125, 0.125], ["Ti", "8b", 0.125, 0.125, 0.625], ["S", "32h", 0.0891, 0.2786, 0.929]], "relaxed_in": "r²SCAN+rVV10", "starting_structure": "a guess, made by putting other elements into another crystal's structure, and relaxing or resizing it with learned potentials"}, "ground_state": {"method": "r²SCAN+rVV10", "program": "dft", "energy_above_hull_meV_per_atom": 11, "magnetic_order": "none"}, "notes_on_the_results": {"notes": ["Without the coupling, neither edge is a threefold level that lies clear of the other bands, so no split-off energy is given."]}, "run_times": {"this_property": ["r²SCAN single point, 2 runs (16 atoms): 6 s (20 k-points) and 12 s (80 k-points) on 4 vCPUs (AMD EPYC).", "r²SCAN single point with band energies, 3 runs (16 atoms, 20 k-points): from 8 s (bands at 45 k-points) to 25 s (bands at 46 k-points) on 16 vCPUs, summing to 57 s.", "r²SCAN+SOC single point with band energies (16 atoms, 20 k-points, with a search for the band edges over many further k-points): 16 s on 16 vCPUs (AMD EPYC).", "Together these used 21 vCPU-minutes."]}}